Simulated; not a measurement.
{"formula": "BN", "space_group": "P-6m2", "property": "relaxed structure and formation energy", "method": {"name": "r²SCAN+rVV10", "program": "dft", "known_error": "On layered crystals in our tests, it missed measured formation enthalpies by 0.08 eV per atom and volumes by 1.9% on average. Its competing phases and elements may have used any of our builds. Put on one zero, their energies agreed within 0.13 meV per atom in nine of ten, but about one magnetic run in fifty ended in another state."}, "notes": ["A learned potential took the relaxation's first steps, and DFT finished it. No distortion of lower symmetry was looked for, except any that an order of spins or orbitals brings, so the crystal may be unstable against one.", "The hull is built from a list of measured and predicted phases of these elements, in the same method. Most of those were relaxed by a learned potential and then loosely by DFT, which in a few left the potential's cell as it was.", "A label such as B1 counts that element's sites, in the structure's order.", "The formation energy is relative to α-rhombohedral B and N₂ molecules.", "The gap in r²SCAN+rVV10 is typically 20 to 30% too narrow, by our tests."], "structure": {"cell": {"a": 2.5, "c": 6.508}, "sites": [["B", "1a", 0, 0, 0], ["B", "1d", "1/3", "2/3", 0.5], ["N", "1b", 0, 0, 0.5], ["N", "1e", "2/3", "1/3", 0]], "relaxed_in": "r²SCAN+rVV10", "before_relaxation": {"source": "a calculated one from the Alexandria database", "space_group": "P-6m2", "cell": {"a": 2.512, "c": 7.789}, "sites": [["B", "1a", 0, 0, 0], ["B", "1d", "1/3", "2/3", 0.5], ["N", "1b", 0, 0, 0.5], ["N", "1e", "2/3", "1/3", 0]]}}, "values": {"formation_energy_eV_per_atom": -1.41, "energy_above_hull_meV_per_atom": 0, "cohesive_energy_eV_per_atom": 6.96, "band_gap_eV": 4.86, "gap_is_direct": false, "least_direct_gap_eV": 5.06, "density_g_per_cm3": 2.34, "volume_Å3_per_atom": 8.81, "magnetic_order": "none", "dimensions_of_bonding": 2, "is_polar": false, "nearest_neighbours_Å": {"B–N": 1.44}, "neighbours": {"B1": "3 N at 1.44 Å", "B2": "3 N at 1.44 Å", "N1": "3 B at 1.44 Å", "N2": "3 B at 1.44 Å"}, "lowest_mixture_of_other_formulas": [{"formula": "B13N2", "space_group": "R-3m", "share_of_atoms": 0.577, "formation_energy_eV_per_atom": -0.243, "structure_is_from": "the Materials Project"}, {"formula": "N2", "space_group": "P4_2/mnm", "share_of_atoms": 0.423, "formation_energy_eV_per_atom": -0.047, "structure_is_from": "the Materials Project"}], "energy_above_that_mixture_meV_per_atom": -1250}, "measured": ["Measured on BN (phase not stated): cohesive energy 308.48 kcal/mol (single crystal, atomization enthalpy at 298.15 K).", "Measured on BN (phase not stated): cohesive energy 306.13 kcal/mol, or 6.6375 eV per atom (single crystal, 0 K).", "Measured on BN (phase not stated): cohesive energy 6.68 eV per atom (heats of formation).", "Measured on BN (phase not stated): density 2.2 g/cm³ (293 K).", "Measured on BN (cubic (c-BN), F-43m): density 3.49 g/cm³.", "Measured on BN (cubic, F-43m): density 3.5 g/cm³ (approximate).", "Measured on BN (phase not stated): formation enthalpy -254.4 kJ/mol, or -1.318 eV/atom (298 K).", "Measured on BN (P63/mmc): formation enthalpy -250 kJ/mol (298 K, NIST-JANAF thermochemical tables).", "Measured: optical gap 6.04 eV (deep-UV cryogenic micro-photoluminescence of the exciton).", "Measured on BN (hexagonal (layered), P63/mmc): smallest direct gap 6.42 eV (film, 300 K, photocurrent excitation spectroscopy).", "Measured on BN (F-43m): volume 5.91 Å³/atom (diffraction)."], "notes_on_the_results": {"notes": ["Through its 3 N, each B shares corners with 6 B (B–N–B 120°).", "The strongest bonds, judged by their lengths, form layers, and the shortest contact between those is B–N at 3.25 Å.", "Another structure of this formula, a measured one (COD 9008997) in space group P6_3/mmc, lies 1 meV per atom above the crystal, which counts as a tie, and has nearly the same volume.", "The relaxed crystal is itself among the listed phases, one from the Materials Project, and the Materials Project or the COD lists a sample in its space group.", "No moments survive from a start with parallel spins.", "The band gap is indirect, from H to M. The least direct gap lies at K."]}, "run_times": {"relaxation_and_ground_state": ["The learned potential PET-MAD, first guess at the structure, which DFT may not use (4 atoms): 12 s on 4 vCPUs (Intel Xeon).", "r²SCAN+rVV10 single point (4 atoms, 324 k-points, spin-polarised): 5 s on 4 vCPUs (AMD EPYC).", "r²SCAN+rVV10 relaxation, 3 runs (4 atoms): from 6 s (324 k-points, 10 steps) to 7 s (1,350 k-points, 2 steps) on 4 vCPUs (AMD EPYC), summing to 19 s.", "r²SCAN+rVV10 single point with band energies, 2 runs (4 atoms, 324 k-points): 5 s (bands at 35 k-points) and 6 s (bands at 140 k-points) on 4 vCPUs (AMD EPYC).", "Together these used 3.1 vCPU-minutes."]}}